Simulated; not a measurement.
{"formula": "Zr6Ir2N", "space_group": "P2_1/c", "property": "orbital make-up of the electronic states", "method": {"name": "r²SCAN, with Löwdin's projections of the states", "program": "our DFT code", "known_error": "In our tests on 61 crystals, our DFT code and VASP agreed within 0.05 eV on a centre and 1 point on a share nine times in ten, but another choice of orbitals often changes a share by 10 to 60% of itself, and typically moves a centre by 0.1 eV, or by 0.3 for an early metal's d and 0.7 for a metal's p."}, "notes": ["Our DFT code projects the states on free atoms' orbitals, made orthogonal by Löwdin's method, and our own script averages over energy, so counts and shares are approximate.", "A shell's centre is the mean energy of the middle 80% of its filled states, over all its element's atoms, and its marks are the means around their 10% and 90% points. Its count includes its share of the bonds, so a formally empty shell has one too.", "What a shell has below the lowest energy that is counted, as in the 2s bands of N, O and F, is left out, so its count can be short.", "Energies are from the Fermi level, and states are counted down to −12 eV. A shell may have gaps between its marks, so its centre is a mean and needn't be a level. Weight in a distant band can pull a mark far out, and the centre too.", "Densities of states are of both spins, and are converged to about 5%, except beside narrow peaks and in dips. Those at the Fermi level are averaged over about 0.1 eV, so beside a steep edge they take in its tail.", "The rest of the states lies in shells that aren't named, such as most elements' outer s, or in no orbital, as between the atoms. Most metals' empty p shells aren't projected on, so their neighbours' counts and shares take in part of that weight.", "These states are calculated without spin–orbit coupling, which would split Ir 5d."], "structure": {"cell": {"a": 5.995, "b": 6.459, "c": 10.691, "beta": 122.22}, "sites": [["Zr", "4e", 0.119, 0.0226, 0.242], ["Zr", "4e", 0.2373, 0.6926, 0.0559], ["Zr", "4e", 0.3635, 0.1846, 0.0574], ["Ir", "4e", 0.3083, 0.0987, 0.7567], ["N", "2a", 0, 0, 0]], "relaxed_in": "r²SCAN", "starting_structure": "a calculated one from the Alexandria database"}, "values": {"filled_shells": {"Zr 4d": {"electrons_per_atom": 2.9, "centre_eV": -2.26, "lower_mark_eV": -4.9, "upper_mark_eV": -0.4}, "Ir 5d": {"electrons_per_atom": 7.9, "centre_eV": -3.46, "lower_mark_eV": -4.2, "upper_mark_eV": -2.2}, "N 2p": {"electrons_per_atom": 4.1, "centre_eV": -4.96, "lower_mark_eV": -5.6, "upper_mark_eV": -2.8}}, "states_at_the_fermi_level_per_eV_per_atom": 0.73, "mean_states_per_eV_per_atom_in_ranges_from_the_fermi_level": {"−1.5 to 0 eV": 0.78, "−0.3 to 0 eV": 0.73, "0 to 0.3 eV": 0.83, "0 to 1.5 eV": 0.85}, "shares_at_the_fermi_level_percent": {"Zr 4d": 71, "Ir 5d": 10, "N 2p": 1, "the rest": 18}, "states_at_the_fermi_level_per_eV_per_atom_of_its_element": {"Zr 4d": 0.77, "Ir 5d": 0.33, "N 2p": 0.056}}, "ground_state": {"method": "r²SCAN", "program": "our DFT code", "energy_above_hull_meV_per_atom": 70, "magnetic_order": "none"}, "notes_on_the_results": {"notes": ["Within 1.5 eV of the Fermi level the density of states, per eV and atom and averaged over about 0.1 eV, is highest (1.00) at +0.95 eV. Within 1.5 eV of the Fermi level it is lowest (0.60) at the lower end of that range."]}, "run_times": {"this_property": ["Our DFT code, r²SCAN single point with density of states (18 atoms, 144 k-points, 880-point k-mesh for the density of states): 1.9 min on 16 vCPUs (Intel Xeon)."]}}